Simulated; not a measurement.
{"formula": "Cs2PtU3O12", "space_group": "R-3m", "property": "electric field gradients and quadrupole couplings", "method": {"name": "r²SCAN", "program": "dft", "known_error": "In our tests on 74 crystals, 83 quadrupole couplings of various elements lay typically 10% from the measured ones, and within 25% four times in five, though small ones can be far off."}, "notes": ["The gradients are for atoms at rest. Vzz is the tensor's principal value of largest size. A coupling is the size of eQVzz/h, for the isotope's tabulated quadrupole moment Q (Stone, IAEA, INDC(NDS)-0833, 2021). A site's number counts its element's sites in the structure's order. The gradients are calculated with harder PAW data than usual, which can change the gradients at elements other than U by about a tenth.", "Spin–orbit coupling is left out, which can move the gradients at and beside Pt and U. In our tests it moved some heavy elements' by next to nothing, and Bi's in Bi₂Se₃ by over half.", "The remaining notes are on the crystal's structure and ground state.", "Where empty 5f levels set the gap, that in r²SCAN can be far narrower than a hybrid functional's, and we haven't tested it against measurement.", "With spin–orbit coupling a gap in r²SCAN is usually too narrow, so it needn't be nearer the real one than the gap without."], "values": {"sites": {"Cs": {"Vzz_1e21_V_per_m2": 1.04, "asymmetry": 0.0, "isotope": "133Cs", "quadrupole_coupling_size_MHz": 0.087, "highest_NQR_line_MHz": 0.019}, "Pt": {"Vzz_1e21_V_per_m2": null}, "U": {"Vzz_1e21_V_per_m2": 14.4, "asymmetry": 0.54, "Vzz_axis": "at 36° to its shortest bond (to O)"}, "O1": {"Vzz_1e21_V_per_m2": 10.0, "asymmetry": 0.14, "isotope": "17O", "quadrupole_coupling_size_MHz": 6.2, "highest_NQR_line_MHz": 1.85}, "O2": {"Vzz_1e21_V_per_m2": 2.2, "asymmetry": 0.69, "isotope": "17O", "quadrupole_coupling_size_MHz": 1.36, "highest_NQR_line_MHz": 0.378}}}, "structure": {"cell": {"a": 7.887, "c": 18.059}, "sites": [["Cs", "6c", 0, 0, 0.3716], ["Pt", "3a", 0, 0, 0], ["U", "9d", 0.5, 0, 0.5], ["O", "18h", 0.1201, 0.8799, 0.9385], ["O", "18h", 0.1267, 0.8733, 0.194]], "relaxed_in": "r²SCAN", "starting_structure": "a calculated one from the Alexandria database"}, "ground_state": {"method": "r²SCAN", "program": "dft", "energy_above_hull_meV_per_atom": 0, "magnetic_order": "none"}, "notes_on_the_results": {"notes": ["In 10²¹ V/m², Vzz comes out as +0.85 (asymmetry 0.00) at Pt. That isn't given as a value, since it's what is left of large parts that cancel, on which our codes have disagreed."]}, "run_times": {"this_property": ["r²SCAN single point with electric field gradients (18 atoms, 5×5×5 k-mesh, 800 eV cutoff): 2.5 min on 4 vCPUs (AMD EPYC)."]}}